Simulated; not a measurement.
{"formula": "ZnNiScO4", "space_group": "C2/c", "property": "altermagnetism and spin splitting", "method": {"name": "r²SCAN+U (U = 2.4 eV on Ni)", "program": "dft", "known_error": "Its classing of a given order agreed with a second analysis for all 137 antiferromagnets in our tests, and r²SCAN overstated the largest splitting by 40% in the one metal that we set against photoemission (Yang et al., arXiv:2405.12575)."}, "notes": ["These values belong to the calculated collinear order, which may well not be the real one, and another order would have others.", "The remaining notes are on the crystal's structure and ground state.", "In our tests on oxides, the gap in r²SCAN with a U missed measured ones by 0.5 eV on average, and was about as often too wide as too narrow.", "r²SCAN+U can choose the wrong magnetic order, or give one to a crystal that really has none.", "With a U, an order of the d orbitals can distort a crystal far more than it really does."], "caution": "The crystal's structure or ground state is in some doubt; see the notes after the results.", "values": {"is_altermagnet": true, "largest_spin_moment_within_a_sphere_μB": 1.04, "wave_type": "d", "mean_splitting_in_the_top_1_eV_of_filled_states_eV": 0.033, "mean_splitting_in_the_bottom_1_eV_of_empty_states_eV": 0.044, "largest_splitting_in_those_filled_states_eV": 0.21, "is_clearly_below_other_sorts_of_order": false, "best_other_order_less_best_altermagnet_meV_per_magnetic_atom": 0.3}, "structure": {"cell": {"a": 8.385, "b": 8.226, "c": 6.03, "beta": 133.01}, "sites": [["Zn", "4e", 0, 0.3657, 0.25], ["Ni", "4a", 0, 0, 0], ["Sc", "4c", 0.25, 0.25, 0], ["O", "8f", 0.0088, 0.2316, 0.5258], ["O", "8f", 0.2268, 0.0018, 0.4919]], "relaxed_in": "r²SCAN+U (U = 2.4 eV on Ni)", "starting_structure": "a calculated one from the Alexandria database"}, "ground_state": {"method": "r²SCAN+U", "program": "dft", "energy_above_hull_meV_per_atom": 55, "magnetic_order": "antiferromagnetic", "kind_of_order_is_decided_in_this_method": false}, "notes_on_the_results": {"notes": ["In the calculated order, spins are opposed in all of the Ni–Ni pairs at 3.02 Å. The real crystal's pattern can be another.", "It is an altermagnet, of d-wave type. No translation or inversion takes one spin's atoms to the other's, but a twofold rotation does. So the two spins' bands are split, with a sign that changes across two surfaces through Γ. Of the orders that were searched, the best that isn't an altermagnet lies within 1 meV per Ni of it, which is too close to rank. An order that alternates from cell to cell is no altermagnet. For each of the 5 distinct ways to double the cell, the one that is most like this order was also run, with no atom moved from this order's own relaxed structure. The lowest of those, which alternates across the (2 0 −1) planes, lies 5.6 meV per Ni higher. The energy that is given for the best other order counts the lowest of the doubled cells too.", "The splittings leave out spin–orbit coupling, and are between each band and the same band of the other spin at its k-point. A mean splitting is over a mesh of 1,009 k-points that is skewed to keep off the planes where symmetry allows no splitting. The largest splitting found in the top 1 eV of the filled states is 0.21 eV, between −0.47 and −0.26 eV from the valence top, at the zone-boundary point k = (0.5, 0.5, −0.5). Bands are paired in order of energy, which understates a splitting where they cross. Here k is in the reciprocal axes of the conventional cell.", "Its class and wave type belong to the distorted crystal, and can be others in space group Imma, with which the relaxation began.", "The remaining notes are on the crystal's structure and ground state.", "The crystal's relaxation began in space group Imma with 14 atoms in the primitive cell, and didn't keep that symmetry.", "The magnetic order is undecided, since the lowest states are too close to rank with confidence.", "The gap depends on the order: in r²SCAN+U and on the same k-points, another state, with a net moment of 1.0 μB per formula unit, has a gap that is 0.20 eV narrower."]}, "run_times": {"this_property": ["r²SCAN+U single point with band energies (14 atoms, 245 k-points, bands at 504 k-points, spin-polarised): 82 s on 16 vCPUs (AMD EPYC).", "r²SCAN+U single point, 6 runs (spin-polarised): from 22 s (14 atoms, 128 k-points) to 44 s (28 atoms, 64 k-points) on 16 vCPUs, summing to 3.2 min.", "Together these used 73 vCPU-minutes."]}}